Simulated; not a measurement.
{"formula": "Au8Zn2Si", "space_group": "Immm", "property": "band gap", "method": {"name": "HSE06, without phonons or spin–orbit coupling", "program": "dft", "known_error": "In our tests HSE06 closed several narrow gaps, of up to 0.3 eV, and an optical one of 0.75 eV. A zero can also be false where the real crystal has a lower symmetry."}, "values": {"band_gap_eV": 0.0, "band_gap_with_spin_orbit_eV": null}, "structure": {"cell": {"a": 4.401, "b": 6.126, "c": 13.93}, "sites": [["Au", "4g", 0, 0.2545, 0], ["Au", "4i", 0, 0, 0.196], ["Au", "8l", 0, 0.2356, 0.3673], ["Zn", "4j", 0.5, 0, 0.3213], ["Si", "2b", 0, 0.5, 0.5]], "relaxed_in": "r²SCAN", "starting_structure": "a calculated one from the Alexandria database"}, "ground_state": {"method": "r²SCAN", "program": "dft", "energy_above_hull_meV_per_atom": 42, "band_gap_eV": 0.0, "band_gap_with_spin_orbit_eV": 0.0, "magnetic_order": "none"}, "notes_on_the_results": {"notes": ["HSE06 with spin–orbit coupling wasn't run, since so plain a metal would have no gap with it either.", "The remaining notes are on the crystal's structure and ground state.", "The crystal's relaxation began in space group C2/m with 11 atoms in the primitive cell, and ended within 0.03 Å of the higher symmetry of space group Immm."]}, "run_times": {"this_property": ["HSE06 single point with band energies (11 atoms, 72 k-points, bands at 7 k-points): 36 s on 16 vCPUs (AMD EPYC)."]}}